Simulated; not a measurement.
{"formula": "Ba3SrTa2O9", "space_group": "P6_3/m", "property": "phonon spectrum", "method": {"name": "harmonic phonons by finite displacements in r²SCAN", "program": "The DFT code for the forces and phonopy 4.13 for the interpolation, with our own scripts for the force constants and sums", "known_error": "In our tests of r²SCAN on insulators without moments, the highest optical frequency at Γ, without any longitudinal shift, was typically 1.3% from the measured one (91 crystals) and the entropy at 298 K 1.2% (62), with nine in ten within about 6 and 4%, but one soft polar mode was 30% too low."}, "notes": ["The force constants are from frozen waves at 4 distinct wavevectors, on a superlattice that is at least 12 Å across.", "The LO–TO splitting is from Born charges and ε∞ found by perturbation theory with r²SCAN.", "The sums over the modes are given whether or not the crystal survives to each temperature, and leave out anharmonicity and thermal expansion.", "An instability between the calculated wavevectors could be missed, as could a weak one to a uniform strain.", "The Debye temperature is that of a Debye spectrum with the same mean frequency, and can lie far from the usual one, which rests on the sound waves.", "The dispersion's lines are in the reciprocal axes of the conventional cell, and run from Γ up to the wave that doubles the primitive cell. A point with * is interpolated, which is least sure for the lowest branches, and can make a real mode imaginary. At ζ = 0 the longitudinal modes have their shift for that direction.", "The values leave out spin–orbit coupling.", "The remaining notes are on the crystal's structure and ground state.", "In a wide-gap oxide of Ti, V, Nb, Ta, Mo or W, the gap in r²SCAN is typically 0 to 15% below the measured edge of absorption, by our tests."], "caution": "Some of these results are doubtful; see the notes after them.", "values": {"has_imaginary_modes": null, "highest_frequency_cm-1": 817, "optical_frequencies_at_gamma_cm-1": [29, 29, 38, 41, 41, 42, 42, 56, 80, 81, 86, 91, 93, 97, 97, 97, 97, 114, 114, 120, 120, 121, 121, 126, 126, 128, 128, 149, 149, 150, 150, 150, 164, 164, 167, 168, 178, 178, 179, 186, 186, 211, 224, 224, 235, 264, 266, 288, 300, 300, 308, 308, 309, 309, 315, 315, 317, 317, 324, 324, 347, 355, 364, 434, 434, 435, 435, 443, 443, 443, 443, 493, 540, 540, 587, 647, 647, 648, 648, 653, 653, 653, 653, 771, 807, 809, 817], "frequencies_at_zone_boundary_cm-1": {"M": [10, 25, 38, 53, 55, 60, 62, 62, 64, 67, 71, 74, 77, 78, 80, 84, 86, 87, 91, 103, 103, 107, 110, 111, 118, 122, 123, 129, 134, 139, 148, 152, 157, 158, 161, 164, 173, 178, 185, 186, 192, 193, 204, 207, 213, 215, 215, 225, 255, 257, 291, 300, 303, 307, 309, 312, 319, 322, 326, 333, 334, 335, 339, 346, 423, 424, 427, 429, 442, 443, 444, 446, 468, 475, 476, 479, 511, 515, 652, 652, 655, 656, 665, 676, 740, 759, 770, 781, 797, 804], "A": [25, 25, 25, 25, 34, 34, 39, 39, 39, 39, 74, 74, 85, 85, 90, 90, 96, 96, 96, 96, 118, 118, 118, 118, 124, 124, 124, 124, 135, 135, 135, 135, 160, 160, 160, 160, 164, 164, 175, 175, 183, 183, 183, 183, 218, 218, 231, 231, 265, 265, 304, 304, 304, 304, 310, 310, 310, 310, 322, 322, 322, 322, 350, 350, 363, 363, 434, 434, 434, 434, 443, 443, 443, 443, 540, 540, 587, 587, 647, 647, 647, 647, 653, 653, 653, 653, 801, 801, 815, 815], "L": [30, 30, 39, 39, 54, 54, 61, 61, 66, 66, 75, 75, 77, 77, 83, 83, 85, 85, 97, 97, 109, 109, 113, 113, 118, 118, 129, 129, 134, 134, 142, 142, 158, 158, 165, 165, 182, 182, 184, 184, 190, 190, 203, 203, 215, 215, 221, 221, 256, 256, 297, 297, 309, 309, 310, 310, 315, 315, 327, 327, 337, 337, 343, 343, 424, 424, 427, 427, 442, 442, 445, 445, 470, 470, 479, 479, 513, 513, 652, 652, 656, 656, 670, 670, 749, 749, 776, 776, 801, 801]}, "dispersion_cm-1": {"(ζ, 0, 0)": {"ζ = 0": [0, 0, 0, 29, 29, 38, 41, 41, 42, 42, 56, 79, 81, 86, 91, 93, 97, 97, 97, 102, 114, 114, 120, 121, 121, 126, 126, 128, 128, 145, 149, 150, 150, 151, 153, 164, 164, 167, 168, 178, 179, 186, 186, 202, 211, 224, 224, 235, 264, 266, 288, 299, 299, 308, 309, 309, 311, 315, 317, 317, 324, 324, 347, 355, 364, 401, 434, 435, 435, 443, 443, 443, 443, 446, 493, 540, 540, 587, 647, 648, 648, 653, 653, 653, 653, 747, 771, 807, 809, 817], "ζ = 1/4*": [20, 35, 38, 40, 47, 52, 54, 55, 59, 67, 69, 77, 77, 80, 83, 88, 91, 93, 98, 99, 109, 111, 111, 115, 119, 119, 123, 126, 133, 133, 144, 145, 152, 155, 158, 166, 174, 178, 180, 185, 187, 190, 192, 198, 212, 220, 223, 226, 260, 262, 290, 297, 304, 309, 311, 313, 316, 318, 320, 325, 326, 331, 341, 346, 405, 414, 430, 431, 443, 443, 444, 448, 449, 461, 481, 508, 528, 529, 650, 650, 653, 654, 661, 666, 713, 752, 771, 795, 802, 811], "ζ = 1/2": [10, 25, 38, 53, 55, 60, 62, 62, 64, 67, 71, 74, 77, 78, 80, 84, 86, 87, 91, 103, 103, 107, 110, 111, 118, 122, 123, 129, 134, 139, 148, 152, 157, 158, 161, 164, 173, 178, 185, 186, 192, 193, 204, 207, 213, 215, 215, 225, 255, 257, 291, 300, 303, 307, 309, 312, 319, 322, 326, 333, 334, 335, 339, 346, 423, 424, 427, 429, 442, 443, 444, 446, 468, 475, 476, 479, 511, 515, 652, 652, 655, 656, 665, 676, 740, 759, 770, 781, 797, 804]}, "(ζ, ζ, 0)": {"ζ = 0": [0, 0, 0, 29, 29, 38, 41, 41, 42, 42, 56, 79, 81, 86, 91, 93, 97, 97, 97, 102, 114, 114, 120, 121, 121, 126, 126, 128, 128, 145, 149, 150, 150, 151, 153, 164, 164, 167, 168, 178, 179, 186, 186, 202, 211, 224, 224, 235, 264, 266, 288, 299, 299, 308, 309, 309, 311, 315, 317, 317, 324, 324, 347, 355, 364, 401, 434, 435, 435, 443, 443, 443, 443, 446, 493, 540, 540, 587, 647, 648, 648, 653, 653, 653, 653, 747, 771, 807, 809, 817], "ζ = 1/3*": [31, 31, 34, 41, 60, 60, 62, 62, 67, 67, 72, 74, 75, 77, 82, 82, 85, 85, 93, 93, 105, 105, 112, 118, 118, 122, 126, 136, 136, 141, 143, 155, 158, 158, 168, 168, 172, 177, 177, 189, 189, 198, 206, 206, 210, 217, 217, 219, 259, 259, 297, 302, 302, 310, 311, 315, 323, 323, 331, 331, 337, 337, 358, 358, 380, 380, 441, 443, 444, 445, 448, 448, 469, 469, 481, 481, 509, 509, 655, 655, 657, 657, 662, 676, 748, 764, 772, 772, 798, 798], "ζ = 1/2": [10, 25, 38, 53, 55, 60, 62, 62, 64, 67, 71, 74, 77, 78, 80, 84, 86, 87, 91, 103, 103, 107, 110, 111, 118, 122, 123, 129, 134, 139, 148, 152, 157, 158, 161, 164, 173, 178, 185, 186, 192, 193, 204, 207, 213, 215, 215, 225, 255, 257, 291, 300, 303, 307, 309, 312, 319, 322, 326, 333, 334, 335, 339, 346, 423, 424, 427, 429, 442, 443, 444, 446, 468, 475, 476, 479, 511, 515, 652, 652, 655, 656, 665, 676, 740, 759, 770, 781, 797, 804]}, "(0, 0, ζ)": {"ζ = 0": [0, 0, 0, 29, 29, 38, 41, 41, 42, 42, 73, 79, 86, 90, 91, 93, 97, 97, 97, 97, 114, 114, 120, 120, 121, 121, 126, 126, 128, 128, 149, 149, 150, 150, 151, 164, 164, 167, 168, 178, 178, 186, 186, 192, 211, 224, 224, 235, 264, 266, 299, 299, 308, 308, 309, 309, 315, 315, 317, 317, 324, 324, 347, 355, 361, 364, 434, 434, 435, 435, 443, 443, 443, 443, 540, 540, 587, 587, 647, 647, 648, 648, 653, 653, 653, 653, 799, 807, 809, 817], "ζ = 1/4*": [13, 13, 20, 32, 32, 35, 35, 38, 43, 43, 72, 82, 83, 88, 90, 92, 96, 96, 97, 97, 115, 115, 119, 119, 122, 122, 125, 125, 130, 130, 142, 142, 155, 155, 156, 163, 163, 166, 169, 180, 180, 185, 185, 186, 214, 222, 227, 234, 265, 266, 301, 301, 307, 307, 309, 309, 312, 312, 320, 320, 324, 324, 348, 354, 362, 364, 434, 434, 435, 435, 443, 443, 443, 443, 540, 540, 587, 587, 647, 647, 648, 648, 653, 653, 653, 653, 799, 805, 812, 817], "ζ = 1/2": [25, 25, 25, 25, 34, 34, 39, 39, 39, 39, 74, 74, 85, 85, 90, 90, 96, 96, 96, 96, 118, 118, 118, 118, 124, 124, 124, 124, 135, 135, 135, 135, 160, 160, 160, 160, 164, 164, 175, 175, 183, 183, 183, 183, 218, 218, 231, 231, 265, 265, 304, 304, 304, 304, 310, 310, 310, 310, 322, 322, 322, 322, 350, 350, 363, 363, 434, 434, 434, 434, 443, 443, 443, 443, 540, 540, 587, 587, 647, 647, 647, 647, 653, 653, 653, 653, 801, 801, 815, 815]}}, "density_of_states": {"bin_width_cm-1": 50, "percent_of_modes": [5, 17, 14, 12, 6, 4, 14, 1, 9, 4, 3, 0, 1, 6, 1, 3, 2]}, "mean_frequency_cm-1": 287, "mean_frequency_by_element_cm-1": {"Ba": 91, "Sr": 164, "Ta": 178, "O": 390}, "debye_temperature_of_the_mean_frequency_K": 550, "widest_gap_cm-1": 60, "branch_groups": [{"branches": 48, "range_cm-1": [0, 235], "kinetic_energy_percent": {"Ba": 37, "O": 30, "Ta": 20, "Sr": 12}}, {"branches": 2, "range_cm-1": [255, 266], "kinetic_energy_percent": {"O": 86, "Ta": 12}}, {"branches": 28, "range_cm-1": [288, 587], "kinetic_energy_percent": {"O": 94}}, {"branches": 12, "range_cm-1": [647, 817], "kinetic_energy_percent": {"O": 95}}], "zero_point_energy_meV_per_atom": 53.3, "vibrational_free_energy_meV_per_atom": {"50 K": 53, "100 K": 49, "200 K": 34, "298 K": 9, "600 K": -103, "1000 K": -309}, "vibrational_entropy_J_per_K_mol_atoms": {"50 K": 3.8, "100 K": 9.8, "200 K": 19.8, "298 K": 27.4, "600 K": 43.0, "1000 K": 55.3}, "isochoric_heat_capacity_J_per_K_mol_atoms": {"50 K": 6.0, "100 K": 11.5, "200 K": 17.5, "298 K": 20.5, "600 K": 23.5, "1000 K": 24.4}, "isochoric_specific_heat_at_298_K_J_per_g_K": 0.306, "mean_on_site_force_constant_N_per_m": {"Ba": 88, "Sr": 157, "Ta": 573, "O": 184}, "rms_displacement_along_one_axis_at_298_K_Å": null, "rms_displacement_along_one_axis_at_0_K_Å": null, "rms_displacement_by_axis_at_298_K_Å": null}, "structure": {"cell": {"a": 6.084, "c": 15.465}, "sites": [["Ba", "2a", 0, 0, 0.25], ["Ba", "4f", "1/3", "2/3", 0.1194], ["Sr", "2b", 0, 0, 0], ["Ta", "4f", "1/3", "2/3", 0.6544], ["O", "6h", 0.4758, 0.0452, 0.25], ["O", "12i", 0.1147, 0.3551, 0.5986]], "relaxed_in": "r²SCAN", "starting_structure": "a measured one from the Crystallography Open Database"}, "ground_state": {"method": "r²SCAN", "program": "dft", "energy_above_hull_meV_per_atom": 0, "magnetic_order": "none"}, "notes_on_the_results": {"notes": ["The optical frequencies at Γ are without the shift of the longitudinal modes, which takes none above the highest.", "The zone's boundary is listed only where a wave doubles the cell. The softest mode there has 60% of its kinetic energy on Ba, 22% on Ta and 12% on O, and moves the atoms mostly along c. Ba moves furthest.", "A mode at Γ or on the zone's boundary is too soft, beside the calculation's noise, to be sure of its frequency or that it's real, so the displacements are unsettled and may be far off, and the sums at 50 to 200 K are less sure than the rest."]}, "run_times": {"this_property": ["r²SCAN single point (30 atoms, 32 k-points): 25 s on 4 vCPUs (AMD EPYC).", "r²SCAN single point, 75 runs: from 14 s (30 atoms, 32 k-points) to 50 s (60 atoms, 16 k-points) on 16 vCPUs (AMD EPYC), summing to 39 min.", "r²SCAN DFPT permittivity and Born charges with their ground state (30 atoms, 32 k-points, further k-points of its own for the field's response): 2.6 min on 4 vCPUs (Intel Xeon Platinum 8124M).", "phonopy, phonon spectrum and thermal properties from given force constants (30 atoms): 7 s on 4 vCPUs (AMD EPYC).", "phonopy, phonon density of states from given force constants (30 atoms): 3 s on 4 vCPUs (AMD EPYC).", "phonopy, phonon dispersion from given force constants (30 atoms): 2 s on 4 vCPUs (AMD EPYC).", "Together these used 11 vCPU-hours."]}}